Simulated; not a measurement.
{"material": "amorphous SiO₂/largely crystalline HfO₂ with an oxide layer of 75% Ge and 25% Ce", "family": "dipole layers between amorphous silica and largely crystalline hafnia", "design": {"dopant": "Ge", "codopant": "Ce", "share": 25}, "added_cations_1e14_per_cm2": {"Ce": 1.81, "Ge": 5.44}, "method": "Learned potentials made this structure. NEP89 quenched the two films, and PET-MAD relaxed them, and then, with every mass set to 25 u, melted the middle of the stack at 5000 K, held it at 3200 K for 4.5 ps, cooled it to 1400 K in 9 ps and then to 100 K, and relaxed it. r²SCAN at 500 eV (PAW, Γ point, dipole correction) then relaxed it for up to 12 steps, towards 0.12 eV/Å. Atoms tagged 0 stayed where the potentials put them, and those tagged 2 moved as one body. The undoped stacks' and crystalline oxides' values were calculated beforehand in the DFT code, with the same PAW files. A threshold shift is the vacuum step of a blank, which is the same stack with a layer of HfO₂, less this stack's.", "check_against_measurements": "This method missed its check: for six elements, differences between mean shifts were 0.32 V off, where 0.25 was allowed and predicting no change gives 0.44. That supports a large change's direction, and not its size. The other quantities are unchecked. No measured shift was compared for Ce. No measured shift was compared for Ge.", "limits": "There is no silicon channel, gate metal or fixed charge, and the layer was put at the interface by hand. The potentials have no explicit long-range electrostatics. PET-MAD's energies favour large dipoles more than r²SCAN's do, so it probably exaggerates differences between layers. The slab's free faces can set its gap. The melt's height is fixed by an assumed volume for each oxide, which the added thickness mostly repeats.", "note": "This is one small glass. Its step scatters from glass to glass by 0.6 to 1.2 V, depending on the layer, so only the mean of many is a prediction. A state's shares are as the DFT code divides it among the atoms, and another division would give other shares.", "zero_of_the_shifts": "The blank only adds HfO₂ to HfO₂, which should shift nothing, yet its vacuum step lies 0.26 ± 0.05 V from that of the stack with no layer, for an unknown cause. So the zero of these shifts is unsure by about that much, and those from the blank were mostly more negative than the measured ones.", "threshold_shift_of_all_cells_V": {"mean": -0.281, "standard_error": 0.07, "cells": 121, "mean_from_the_stack_with_no_layer": -0.006}, "r2SCAN": {"vacuum_step_hafnia_less_silica_eV": -2.74, "slab_gap_eV": 0.564, "highest_filled_state_shares": {"Si": 0.04, "O": 0.95, "Hf": 0.0, "Ge": 0.0, "Ce": 0.01}, "lowest_empty_state_shares": {"Si": 0.0, "O": 0.04, "Hf": 0.0, "Ge": 0.0, "Ce": 0.96}, "threshold_shift_V": 0.827, "largest_force_left_eV_per_angstrom": 0.078, "dopants": {"Ce": {"effective_coordination_number": 5.11, "oxygen_bond_angstrom": 2.245, "share_of_its_oxygens_on_Si": 0.3, "share_of_its_oxygens_on_Hf": 0.6}, "Ge": {"effective_coordination_number": 4.41, "oxygen_bond_angstrom": 1.802, "share_of_its_oxygens_on_Si": 0.25, "share_of_its_oxygens_on_Hf": 0.62}}, "Si_O_Si_bridges": 43, "oxygens_on_one_Si": 11, "O_O_bonds": 0}, "structure_from_the_learned_potentials": {"cell_angstrom": [10.5, 10.5, 29.0], "elements": "Si Si O O O O Si Si O Si Si Si O O Si O O O O O Si Si Si O Si Si O O Si Si O Si O O O O O Si Si O O O O O O O O O O O Si O Si O O O Si O O O Si O O O O O O O O Si Si O O O O O O O O Hf Hf O Hf Hf O O Hf O O Hf Hf O O O Hf O O O O O O O Hf O O Hf Hf Hf Hf O O Hf Hf O O O Hf Hf O O O O O O Hf O O Hf Hf O O O O Hf O O Hf O O O Hf O Hf O Ge O O O O O Ge O O O O Ge Ge Ge O O O O O O O Ce Ge Ce", "tags": "010100010111011111010101011000001110111100011011101101011010000110011010122222112222222112211212121211111112222112212221112122121212211111221111111111111111111111111111", "positions_angstrom": [[0.085, 1.847, 6.177], [1.361, 6.828, 9.84], [5.733, 1.923, 8.84], [1.312, 3.374, 11.421], [9.48, 2.924, 5.546], [9.494, 8.159, 6.117], [8.336, 3.964, 6.173], [3.876, 4.396, 15.664], [6.788, 7.422, 5.888], [2.961, 3.251, 11.285], [6.922, 1.692, 9.9], [2.436, 0.104, 11.432], [6.843, 3.628, 5.598], [1.803, 6.384, 11.41], [4.72, 8.369, 10.979], [3.448, 4.544, 12.194], [4.348, 6.935, 11.616], [2.888, 9.599, 20.22], [8.656, 5.58, 6.069], [8.696, 6.515, 13.719], [0.212, 9.227, 6.468], [0.407, 4.479, 10.588], [4.4, 2.756, 8.445], [1.181, 8.398, 10.504], [8.275, 7.118, 6.549], [8.901, 7.586, 9.574], [10.258, 6.765, 9.351], [4.267, 8.167, 5.106], [3.259, 9.254, 5.856], [3.869, 7.798, 8.224], [1.657, 8.867, 5.745], [5.261, 3.991, 5.86], [1.172, 0.326, 10.339], [8.209, 6.994, 10.955], [2.382, 4.74, 15.084], [4.216, 2.88, 5.234], [3.675, 9.638, 11.069], [6.694, 10.088, 12.336], [8.671, 5.98, 12.129], [3.656, 3.243, 9.817], [1.594, 2.156, 5.628], [10.28, 0.24, 5.981], [2.362, 7.375, 8.652], [4.919, 8.079, 9.412], [1.779, 10.077, 12.833], [8.092, 7.309, 8.169], [8.367, 1.502, 9.178], [2.996, 1.652, 11.792], [6.975, 3.1, 10.686], [3.715, 9.208, 7.427], [7.68, 3.193, 12.117], [9.254, 9.174, 9.881], [5.203, 6.975, 5.785], [7.635, 4.772, 12.408], [8.313, 3.641, 7.754], [8.178, 9.77, 12.892], [0.372, 9.492, 9.681], [0.012, 2.103, 7.779], [1.41, 5.113, 9.504], [4.516, 6.73, 7.225], [3.172, 1.799, 5.905], [5.078, 5.465, 5.16], [3.427, 1.845, 7.516], [10.07, 5.292, 11.733], [9.769, 3.624, 9.865], [3.462, 0.288, 5.349], [4.916, 3.97, 7.472], [6.085, 8.733, 11.716], [6.667, 0.584, 11.046], [9.313, 2.744, 8.647], [3.093, 6.201, 12.294], [0.502, 9.185, 8.087], [0.201, 2.168, 19.848], [4.311, 4.29, 22.081], [1.834, 2.535, 23.839], [4.643, 6.04, 23.893], [9.893, 2.533, 23.894], [1.834, 6.038, 23.84], [2.353, 0.631, 17.941], [9.227, 5.854, 18.382], [3.2, 9.537, 22.366], [7.083, 9.539, 23.838], [5.788, 7.786, 23.468], [0.537, 4.282, 23.468], [4.311, 0.788, 22.082], [1.783, 7.788, 21.88], [0.536, 7.784, 23.467], [9.633, 5.777, 16.368], [9.998, 9.603, 16.955], [0.539, 0.783, 23.469], [8.451, 9.536, 22.366], [2.926, 7.841, 18.22], [5.666, 6.079, 19.948], [9.563, 0.785, 22.081], [4.126, 2.588, 18.457], [7.033, 7.784, 21.88], [10.455, 4.188, 18.514], [1.834, 9.535, 23.839], [5.146, 0.877, 18.35], [7.085, 6.039, 23.84], [8.171, 5.953, 20.161], [2.569, 4.572, 18.206], [6.702, 4.235, 19.797], [8.089, 4.018, 18.268], [8.201, 9.518, 20.205], [1.712, 7.874, 19.778], [1.489, 4.437, 19.796], [3.2, 6.04, 22.366], [5.786, 0.786, 23.468], [4.642, 9.536, 23.893], [7.081, 2.535, 23.838], [4.344, 9.447, 18.145], [0.973, 0.37, 16.3], [9.894, 6.034, 23.891], [1.783, 4.287, 21.883], [5.505, 7.753, 18.096], [8.45, 2.533, 22.367], [8.45, 6.034, 22.366], [4.64, 2.54, 23.894], [10.058, 0.42, 14.65], [5.23, 4.231, 18.378], [2.822, 7.181, 13.629], [9.561, 4.282, 22.082], [2.795, 2.56, 20.079], [3.2, 2.539, 22.366], [7.033, 0.786, 21.882], [8.165, 2.553, 20.232], [5.785, 4.288, 23.469], [9.06, 9.232, 14.555], [7.03, 4.288, 21.883], [7.44, 4.356, 15.416], [1.783, 0.789, 21.881], [9.561, 7.785, 22.079], [6.811, 7.785, 19.72], [8.455, 7.871, 18.352], [2.853, 6.075, 20.242], [6.702, 0.812, 19.788], [7.424, 9.498, 15.659], [4.312, 7.788, 22.079], [9.893, 9.534, 23.893], [1.56, 0.729, 19.786], [0.378, 6.393, 19.45], [4.244, 6.099, 18.363], [8.372, 0.78, 18.472], [6.022, 10.486, 15.339], [10.071, 3.892, 14.476], [0.329, 9.523, 19.469], [0.142, 8.125, 14.051], [5.72, 10.493, 13.594], [3.607, 3.023, 16.557], [9.317, 2.526, 18.699], [4.892, 3.924, 14.504], [4.381, 5.714, 16.43], [5.62, 2.519, 20.124], [6.282, 1.69, 15.848], [8.895, 5.156, 14.885], [9.202, 9.564, 18.568], [6.378, 3.093, 14.808], [10.315, 2.058, 17.198], [2.062, 9.47, 15.439], [5.684, 9.504, 19.84], [4.732, 9.796, 16.262], [9.127, 2.445, 12.204], [6.837, 2.456, 13.271], [1.482, 2.001, 15.092], [1.014, 3.826, 16.322], [1.797, 8.598, 13.943], [0.322, 1.974, 13.282]]}, "structure_after_r2SCAN": {"cell_angstrom": [10.5, 10.5, 29.0], "elements": "Si Si O O O O Si Si O Si Si Si O O Si O O O O O Si Si Si O Si Si O O Si Si O Si O O O O O Si Si O O O O O O O O O O O Si O Si O O O Si O O O Si O O O O O O O O Si Si O O O O O O O O Hf Hf O Hf Hf O O Hf O O Hf Hf O O O Hf O O O O O O O Hf O O Hf Hf Hf Hf O O Hf Hf O O O Hf Hf O O O O O O Hf O O Hf Hf O O O O Hf O O Hf O O O Hf O Hf O Ge O O O O O Ge O O O O Ge Ge Ge O O O O O O O Ce Ge Ce", "tags": "010100010111011111010101011000001110111100011011101101011010000110011010122222112222222112211212121211111112222112212221112122121212211111221111111111111111111111111111", "positions_angstrom": [[0.085, 1.847, 6.177], [1.371, 6.822, 9.831], [5.733, 1.923, 8.84], [1.331, 3.37, 11.405], [9.48, 2.924, 5.546], [9.494, 8.159, 6.117], [8.336, 3.964, 6.173], [3.966, 4.406, 15.614], [6.788, 7.422, 5.888], [2.98, 3.235, 11.283], [6.936, 1.692, 9.875], [2.468, 0.07, 11.419], [6.843, 3.628, 5.598], [1.873, 6.377, 11.375], [4.766, 8.343, 10.973], [3.466, 4.516, 12.205], [4.411, 6.918, 11.64], [2.951, 9.605, 20.171], [8.656, 5.58, 6.069], [8.742, 6.513, 13.699], [0.212, 9.227, 6.468], [0.42, 4.472, 10.564], [4.4, 2.756, 8.445], [1.184, 8.39, 10.515], [8.275, 7.118, 6.549], [8.906, 7.58, 9.564], [10.266, 6.764, 9.345], [4.267, 8.167, 5.106], [3.259, 9.254, 5.856], [3.869, 7.798, 8.224], [1.657, 8.867, 5.745], [5.261, 3.991, 5.86], [1.194, 0.307, 10.346], [8.217, 6.963, 10.94], [2.471, 4.739, 15.035], [4.216, 2.88, 5.234], [3.72, 9.615, 11.085], [6.737, 10.078, 12.297], [8.711, 5.972, 12.108], [3.668, 3.233, 9.824], [1.594, 2.156, 5.628], [10.28, 0.24, 5.981], [2.362, 7.375, 8.652], [4.925, 8.056, 9.409], [1.82, 10.056, 12.831], [8.092, 7.309, 8.169], [8.378, 1.49, 9.163], [2.981, 1.635, 11.804], [7.02, 3.101, 10.669], [3.715, 9.208, 7.427], [7.737, 3.162, 12.091], [9.266, 9.162, 9.899], [5.203, 6.975, 5.785], [7.719, 4.732, 12.426], [8.313, 3.641, 7.754], [8.224, 9.775, 12.866], [0.38, 9.481, 9.678], [0.012, 2.103, 7.779], [1.406, 5.107, 9.479], [4.516, 6.73, 7.225], [3.172, 1.799, 5.905], [5.078, 5.465, 5.16], [3.427, 1.845, 7.516], [10.121, 5.302, 11.724], [9.77, 3.604, 9.882], [3.462, 0.288, 5.349], [4.916, 3.97, 7.472], [6.15, 8.719, 11.672], [6.693, 0.595, 11.033], [9.313, 2.744, 8.647], [3.139, 6.178, 12.284], [0.502, 9.185, 8.087], [0.254, 2.143, 19.785], [4.359, 4.299, 22.032], [1.882, 2.543, 23.789], [4.692, 6.048, 23.843], [9.941, 2.541, 23.844], [1.883, 6.046, 23.79], [2.418, 0.657, 17.888], [9.302, 5.854, 18.328], [3.249, 9.545, 22.316], [7.131, 9.547, 23.788], [5.836, 7.794, 23.418], [0.585, 4.291, 23.419], [4.359, 0.796, 22.032], [1.831, 7.796, 21.831], [0.584, 7.792, 23.418], [9.719, 5.743, 16.322], [10.078, 9.604, 16.918], [0.587, 0.792, 23.419], [8.5, 9.544, 22.316], [2.992, 7.845, 18.179], [5.728, 6.082, 19.914], [9.611, 0.793, 22.031], [4.208, 2.59, 18.41], [7.082, 7.792, 21.831], [10.525, 4.186, 18.481], [1.882, 9.544, 23.789], [5.226, 0.876, 18.306], [7.133, 6.047, 23.791], [8.236, 5.956, 20.108], [2.644, 4.551, 18.168], [6.775, 4.238, 19.745], [8.165, 4.02, 18.219], [8.264, 9.521, 20.16], [1.775, 7.884, 19.726], [1.559, 4.441, 19.744], [3.248, 6.048, 22.316], [5.834, 0.794, 23.419], [4.691, 9.545, 23.843], [7.129, 2.544, 23.788], [4.414, 9.447, 18.099], [1.048, 0.365, 16.24], [9.942, 6.042, 23.841], [1.831, 4.295, 21.833], [5.574, 7.752, 18.053], [8.498, 2.542, 22.317], [8.499, 6.043, 22.316], [4.689, 2.548, 23.844], [10.149, 0.406, 14.595], [5.309, 4.238, 18.332], [2.848, 7.143, 13.627], [9.609, 4.29, 22.032], [2.866, 2.561, 20.038], [3.249, 2.547, 22.316], [7.081, 0.794, 21.832], [8.23, 2.556, 20.182], [5.834, 4.296, 23.42], [9.109, 9.235, 14.512], [7.079, 4.296, 21.833], [7.559, 4.3, 15.386], [1.832, 0.797, 21.831], [9.61, 7.794, 22.029], [6.875, 7.784, 19.667], [8.526, 7.872, 18.307], [2.915, 6.085, 20.193], [6.77, 0.811, 19.735], [7.494, 9.517, 15.641], [4.36, 7.797, 22.03], [9.941, 9.542, 23.843], [1.637, 0.741, 19.738], [0.459, 6.403, 19.367], [4.312, 6.104, 18.327], [8.44, 0.776, 18.428], [6.088, 10.482, 15.288], [10.178, 3.892, 14.418], [0.394, 9.532, 19.431], [0.186, 8.112, 14.039], [5.756, 10.463, 13.558], [3.706, 3.039, 16.509], [9.385, 2.524, 18.631], [5.004, 3.969, 14.463], [4.441, 5.723, 16.402], [5.689, 2.523, 20.072], [6.351, 1.68, 15.805], [8.979, 5.137, 14.826], [9.274, 9.567, 18.519], [6.459, 3.08, 14.769], [10.368, 2.07, 17.131], [2.122, 9.445, 15.413], [5.75, 9.503, 19.8], [4.795, 9.806, 16.225], [9.184, 2.411, 12.194], [6.888, 2.419, 13.236], [1.555, 2.002, 15.064], [1.088, 3.838, 16.269], [1.84, 8.57, 13.92], [0.411, 1.957, 13.225]]}, "run_times": ["melt and quench of 2 cells with the learned potential PET-MAD, 64 runs (168 atoms): 2,099 to 6,248 s each on 4 vCPUs (AMD EPYC, Intel Xeon).", "r²SCAN relaxation, 127 runs (168 atoms): 336 to 10,335 s each on 16 vCPUs (AMD EPYC, Intel Xeon).", "HSE06 single point, 4 runs (168 atoms): 605 to 1,280 s each on 16 vCPUs (AMD EPYC, Intel Xeon)."]}